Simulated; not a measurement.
{"formula": "Mn2FeF6", "space_group": "P4_2/mnm", "property": "electronic permittivity and Born charges", "method": {"name": "HSE06 perturbation theory, with the ions held, on the structure from r²SCAN+U (U = 1.7 eV on Mn and 2.5 eV on Fe), in its magnetic order", "program": "dft", "known_error": "In our tests of HSE06 on 15 magnetic insulators, beside four in which it gave no value or didn't finish, the electronic permittivity was typically 6% from the measured one, and no crystal's mean error was much over 10%, except in two compounds of Eu, whose values were 20 and 51% too high."}, "notes": ["The indices and the reflectance, at normal incidence, hold well below the gap and above the vibrations, and the polarisability is by Clausius and Mossotti's relation. A single permittivity is a mean over directions, and the single index and the reflectance follow from the mean electronic permittivity. The principal indices are listed lowest first, and the birefringence is their spread.", "Tensors have x along a and y in the plane of a and b, and a Born tensor is that of the atom at its site's listed position, with a row for each direction of the field. An element's sites are numbered in the structure's order.", "The structure's stability wasn't tested in HSE06.", "The remaining notes are on the crystal's structure and ground state.", "In our tests on five chlorides and bromides, the gap in r²SCAN with a U was up to 1.5 eV too narrow. We have tested no fluoride, whose gap may be several eV too narrow.", "r²SCAN+U can choose the wrong magnetic order, or give one to a crystal that really has none."], "values": {"electronic_permittivity": 2.32, "refractive_index": 1.52, "principal_refractive_indices": [1.515, 1.515, 1.536], "birefringence": 0.021, "reflectance_below_the_gap": 0.043, "electronic_polarisability_Å3_per_formula_unit": 8.45, "electronic_permittivity_tensor": [[2.3, 0, 0], [0, 2.3, 0], [0, 0, 2.36]], "born_charges_e": [{"site": "Mn", "mean": 2.37, "tensor": [[2.29, 0.18, 0], [0.18, 2.29, 0], [0, 0, 2.52]]}, {"site": "Fe", "mean": 2.28, "tensor": [[2.24, 0.32, 0], [0.32, 2.24, 0], [0, 0, 2.37]]}, {"site": "F1", "mean": -1.18, "tensor": [[-1.16, -0.47, 0], [-0.47, -1.16, 0], [0, 0, -1.22]]}, {"site": "F2", "mean": -1.16, "tensor": [[-1.12, -0.41, -0.03], [-0.41, -1.12, -0.03], [-0.02, -0.02, -1.24]]}]}, "structure": {"cell": {"a": 4.828, "c": 9.951}, "sites": [["Mn", "4e", 0, 0, 0.3331], ["Fe", "2a", 0, 0, 0], ["F", "4f", 0.2975, 0.2975, 0], ["F", "8j", 0.3058, 0.3058, 0.3345]], "relaxed_in": "r²SCAN+U (U = 1.7 eV on Mn and 2.5 eV on Fe)", "starting_structure": "a calculated one from the Alexandria database"}, "ground_state": {"method": "r²SCAN+U", "program": "dft", "energy_above_hull_meV_per_atom": 2, "magnetic_order": "antiferromagnetic"}, "run_times": {"this_property": ["HSE06 single point (18 atoms, 18 k-points, spin-polarised): 84 s on 16 vCPUs (Intel Xeon).", "HSE06 DFPT permittivity and Born charges with their ground state (18 atoms, 18 k-points, further k-points of its own for the field's response, spin-polarised): 7.7 min on 16 vCPUs (AMD EPYC).", "Together these used 2.4 vCPU-hours."]}}